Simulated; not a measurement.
{"formula": "C8H2O3Cl2", "space_group": "C2/c", "property": "orbital make-up of the electronic states", "method": {"name": "r²SCAN+rVV10, with Löwdin's projections of the states", "program": "our DFT code", "known_error": "In our tests on 61 crystals, our DFT code and VASP agreed within 0.05 eV on a centre and 1 point on a share nine times in ten, but another choice of orbitals often changes a share by 10 to 60% of itself, and typically moves a centre by 0.1 eV, or by 0.3 for an early metal's d and 0.7 for a metal's p."}, "notes": ["Our DFT code projects the states on free atoms' orbitals, made orthogonal by Löwdin's method, and our own script averages over energy, so counts and shares are approximate.", "A shell's centre is the mean energy of the middle 80% of its filled states, over all its element's atoms, and its marks are the means around their 10% and 90% points. Its count includes its share of the bonds, so a formally empty shell has one too.", "What a shell has below the lowest energy that is counted, as in the 2s bands of N, O and F, is left out, so its count can be short.", "Energies are from the valence-band top, and states are counted down to −12 eV. A shell may have gaps between its marks, so its centre is a mean and needn't be a level. Weight in a distant band can pull a mark far out, and the centre too.", "The shares of the highest filled and the lowest empty state are means over any states that are degenerate with them. Those within 0.3 eV can differ, since a flatter band nearby can outweigh that state.", "The rest of the states lies in shells that aren't named, such as most elements' outer s, or in no orbital, as between the atoms.", "The remaining notes are on the crystal's structure and ground state.", "In a crystal of molecules, the gap in r²SCAN+rVV10 was typically 35 to 45% narrower than by G₀W₀ in our tests."], "values": {"filled_shells": {"C 2p": {"electrons_per_atom": 2.5, "centre_eV": -5.22, "lower_mark_eV": -9.9, "upper_mark_eV": -1.0}, "H 1s": {"electrons_per_atom": 0.7, "centre_eV": -5.78, "lower_mark_eV": -9.8, "upper_mark_eV": -3.4}, "O 2p": {"electrons_per_atom": 4.5, "centre_eV": -3.89, "lower_mark_eV": -8.3, "upper_mark_eV": -1.0}, "Cl 3p": {"electrons_per_atom": 5.0, "centre_eV": -2.66, "lower_mark_eV": -6.2, "upper_mark_eV": -0.7}}, "shares_within_0.3_eV_of_the_valence_band_top_percent": {"C 2p": 58, "Cl 3p": 34, "O 2p": 8, "the rest": 1}, "shares_within_0.3_eV_of_the_conduction_band_bottom_percent": {"C 2p": 68, "O 2p": 25, "Cl 3p": 4, "the rest": 3}, "shares_of_the_highest_filled_state_percent": {"C 2p": 58, "Cl 3p": 33, "O 2p": 8, "the rest": 1}, "shares_of_the_lowest_empty_state_percent": {"C 2p": 67, "O 2p": 27, "Cl 3p": 3, "the rest": 2}}, "structure": {"cell": {"a": 11.602, "b": 8.867, "c": 7.182, "beta": 90.82}, "sites": [["C", "8f", 0.0538, 0.2337, 0.2939], ["C", "8f", 0.0557, 0.4998, 0.7908], ["C", "8f", 0.0866, 0.0761, 0.3274], ["C", "8f", 0.1115, 0.3657, 0.3364], ["H", "8f", 0.196, 0.3681, 0.4026], ["O", "4e", 0, -0.0141, 0.25], ["O", "8f", 0.1675, 0.0207, 0.407], ["Cl", "8f", 0.1237, 0.3321, 0.8368]], "relaxed_in": "r²SCAN+rVV10", "starting_structure": "a measured one from the Crystallography Open Database"}, "ground_state": {"method": "r²SCAN+rVV10", "program": "our DFT code", "energy_above_hull_meV_per_atom": 218, "magnetic_order": "none"}, "notes_on_the_results": {"notes": ["The remaining notes are on the crystal's structure and ground state.", "Its volume ends 8% smaller than in the measured structure from which it began. The calculation leaves out thermal and zero-point expansion."]}, "run_times": {"this_property": ["Our DFT code, r²SCAN+rVV10 single point with density of states (30 atoms, 4×4×4 k-mesh, 8×8×8 k-mesh for the density of states): 44 s on 16 vCPUs (AMD EPYC)."]}}